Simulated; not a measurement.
{"formula": "LaRuSbO", "space_group": "P4/nmm", "property": "optical response and colour of a metal", "method": {"name": "r²SCAN", "program": "dft", "known_error": "In our tests on 21 metals, its reflectance near 633 nm missed the measured one by 4 percentage points in the median, but by 19 to 28 in copper, TiN and AuAl₂, and in an earlier test by 38 in VN."}, "notes": ["The spectrum is that of independent particles, without local fields or spin–orbit coupling. The free electrons' damping isn't calculated, but taken as 0.1 eV. The transitions between bands are smeared by 0.1 eV, and their lifetimes, which would smooth peaks and dips, are left out.", "A reflectance is a flat surface's at normal incidence, and the colour is that of its mirror reflection in daylight. They and ε are means over polarisations. The film is free-standing and has that mean ε, and the sunlight is AM1.5G. The sphere is far smaller than the wavelength, and a value for a range is a mean over photon energy. The dip is the lowest clear local minimum from 390 to 750 nm, and its place is only rough.", "r²SCAN misplaces the f levels of La, so the transitions from or to them are unreliable.", "The lowest plasmon is taken as the first energy at which ε₁ rises through zero with an ε₂ under 2, or under 5 if that zero is sharp. The strongest peak of energy loss can lie far higher. Over 8 eV ε₁ often grazes zero, so the plasmon can be many eV wide, and another zero could have counted. Its energy hasn't been tested against measurement."], "structure": {"origin_choice": 2, "cell": {"a": 4.257, "c": 8.922}, "sites": [["La", "2c", 0.25, 0.25, 0.3727], ["Ru", "2a", 0.75, 0.25, 0], ["Sb", "2c", 0.25, 0.25, 0.8377], ["O", "2b", 0.75, 0.25, 0.5]], "relaxed_in": "r²SCAN", "starting_structure": "a calculated one from the Alexandria database"}, "values": {"unscreened_plasma_energy_of_free_electrons_eV": 2.43, "least_unscreened_plasma_energy_over_polarisations_eV": 0.29, "polarisation_of_plasmon_and_onset": "across c", "lowest_plasmon_eV": 8.28, "interband_onset_eV": null, "reflectance_percent": {"450 nm": 41, "550 nm": 40, "633 nm": 52, "650 nm": 53}, "permittivity_at_633_nm": {"ε1": 1.6, "ε2": 19}, "dip_in_reflectance": {"wavelength_nm": 520, "reflectance_percent": 31}, "interband_ε2": {"0.5 eV": 4.9, "0.75 eV": 5.7, "1 eV": 5.4, "1.25 eV": 5.7, "1.5 eV": 7.5, "2 eV": 18, "3 eV": 6.2, "5 eV": 6.9}, "colour_CIELAB": {"L*": 70, "a*": 13, "b*": 3, "C*": 14}, "sunlight_absorbed_by_an_opaque_piece_percent": 59, "daylight_through_a_10_nm_film_percent": 38, "width_of_hyperbolic_range_eV": 0.19, "absorption_of_a_small_sphere_in_water_um2_per_um3": {"400 to 700 nm": 17, "700 to 1350 nm": 2.9}, "mean_interband_ε2_from_800_to_2500_nm": 5.8}, "ground_state": {"method": "r²SCAN", "program": "dft", "energy_above_hull_meV_per_atom": 21, "magnetic_order": "none"}, "notes_on_the_results": {"notes": ["The free electrons' plasma energy is 2.43 eV (3.0 across c and 0.3 along c). The plasmon is given for light polarised across c, where the crystal conducts best. That polarisation's ε₁ first rises through zero at 0.70 eV, but with an ε₂ of 11 that is too damped to count as a plasmon. The lowest zero that is sharp, or has little loss, is the plasmon at 8.28 eV. By axis, the lowest plasmons are: none under 8 eV (a zero at 0.70 eV is too damped) across c and 7.01 eV along c.", "Up to 8 eV, the mean ε₂ of the transitions between bands has local peaks of 24 at 1.8 eV, 13 at 2.6 eV, 11 at 4.6 eV and 6.3 at 7.4 eV. For light polarised across c, the ε₂ of the transitions between bands is already over 1 at 0.3 eV, the lowest energy that is looked at, so no onset is given. A clear window, in which it stays under 1 just above the plasmon, is looked for only where the plasmon lies under 5 eV.", "At 633 nm, by axis, ε is −0.47 + 20i across c and 5.9 + 19i along c. Depending on the polarisation, it reflects 54% across c and 48% along c, a contrast of 5 points by the unrounded values.", "Between 0.5 and 5 eV, a small sphere of it in water absorbs with its most prominent peak at 2.28 eV, where its cross-section for each volume is 23 μm² per μm³ and ε is 1.0 + 6.6i for the polarisation that absorbs most. By 5 eV that cross-section has risen further, to 36. The sphere's plasmon needs ε₁ near −3.5 and a small ε₂.", "From 0.3 eV, the lowest energy that is looked at, to 0.49 eV the crystal is hyperbolic: ε₁ is negative for one polarisation and positive for another, and in both larger in size than ε₂. The loss matters least at 0.36 eV, where ε is −46 + 24i across c and 11 + 0.51i along c. Its upper end is set by the negative ε₁, and just beyond it ε is −14 + 14i across c."]}, "run_times": {"this_property": ["r²SCAN single point with independent-particle optics (8 atoms, 384 k-points, 192-point k-mesh for the optics, 131 bands, k·p interpolation between the k-points): 72 s on 4 vCPUs (AMD EPYC)."]}}